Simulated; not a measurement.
{"formula": "Ba2Ru3O9(OH)", "space_group": "P2_12_12_1", "property": "Bader charges", "method": {"name": "r²SCAN, with Bader's analysis of the density", "program": "our DFT code", "known_error": "In our tests on over 100 crystals, our DFT code's and VASP's mean charges of an element differed by 0.01 e in the median, and by about 0.3 e at most, in perchlorates, where our DFT code's match a calculation with all the electrons."}, "notes": ["Sites are numbered by element in the order of the structure's list, and are given only where an element's atoms differ by 0.05 e or more.", "A Bader charge is not an oxidation state: in a salt it's usually smaller, and in an alloy it also counts how the atoms share the space.", "Our own script averages the atoms' charges, and gives any maximum of the density on a bond between two like atoms of a non-metal or metalloid to those atoms.", "The remaining notes are on the crystal's structure and ground state.", "r²SCAN can choose the wrong magnetic order, or give one to a crystal that really has none."], "caution": "The crystal's structure or ground state is in some doubt; see the notes after the results.", "values": {"mean_charges_e": {"Ba": 1.68, "Ru": 2.12, "O": -1.03, "H": 0.57}, "charges_of_unlike_sites_e": {"O1": -1.02, "O2": -1.03, "O3": -0.95, "O4": -1.16, "O5": -1.03, "O6": -1.05, "O7": -1.0, "O8": -1.0, "O9": -1.01, "O10": -1.02}, "mean_basin_volumes_Å3": {"Ba": 24.0, "Ru": 9.9, "O": 13.4, "H": 2.6}}, "structure": {"cell": {"a": 7.066, "b": 9.896, "c": 12.26}, "sites": [["Ba", "4a", 0.2222, 0.1298, 0.3885], ["Ba", "4a", 0.2276, 0.667, 0.6032], ["Ru", "4a", 0.0643, 0.0108, 0.6501], ["Ru", "4a", 0.0726, 0.4946, 0.3373], ["Ru", "4a", 0.246, 0.2594, 0.7471], ["O", "4a", 0.0075, 0.353, 0.7697], ["O", "4a", 0.0022, 0.8246, 0.2278], ["O", "4a", 0.0324, 0.9433, 0.5139], ["O", "4a", 0.0389, 0.4408, 0.4947], ["O", "4a", 0.131, 0.0998, 0.7999], ["O", "4a", 0.1317, 0.5703, 0.1933], ["O", "4a", 0.1646, 0.189, 0.607], ["O", "4a", 0.1671, 0.6704, 0.3866], ["O", "4a", 0.1783, 0.0644, 0.1596], ["O", "4a", 0.1823, 0.593, 0.841], ["H", "4a", 0.1384, 0.3809, 0.5195]], "relaxed_in": "r²SCAN", "starting_structure": "a calculated one from the Materials Project"}, "ground_state": {"method": "r²SCAN", "program": "our DFT code", "energy_above_hull_meV_per_atom": 0, "magnetic_order": "ferrimagnetic"}, "notes_on_the_results": {"notes": ["The remaining notes are on the crystal's structure and ground state.", "Without a U, the gap in r²SCAN of a compound with moments on an open d shell can be several times too narrow.", "The ground state leaves out spin–orbit coupling, which is strong on Ru, and can change or remove the moments, and with them the order and any gap."]}, "run_times": {"this_property": ["Our DFT code, r²SCAN single point with Bader charges (64 atoms, 54 k-points, spin-polarised): 4.6 min on 16 vCPUs (AMD EPYC)."]}}